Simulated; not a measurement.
{"formula": "K2AuSbBr6", "space_group": "P1", "property": "relaxed structure and formation energy", "method": {"name": "r²SCAN+rVV10", "program": "our DFT code"}, "notes": ["The values with spin–orbit coupling rest on a further run, with no atom moved. All the others leave it out. In our tests on six compounds, our DFT code and VASP differed by 0.01 eV per atom on average in the coupling's effect on the formation energy.", "The hull is built from a list of measured and predicted phases of these elements, in the same method. Most of those were relaxed by a learned potential and then loosely by DFT, which in a few left the potential's cell as it was.", "In our tests the cohesive energies of 22 transition metals missed by 0.4 eV per atom on average, and a compound carries its elements' errors in proportion.", "A label such as K1 counts that element's sites, in the structure's order.", "The formation energy is relative to bcc K, fcc Au, rhombohedral Sb and solid Br₂.", "In our tests on compounds of Rh, Ir, Pd, Pt or Au with oxygen or a halogen, the gap in r²SCAN+rVV10 was typically 30 to 50% narrower than HSE06's, which may itself be too wide.", "With spin–orbit coupling a gap in r²SCAN+rVV10 is usually too narrow, so it needn't be nearer the real one than the gap without."], "caution": "Some of these results are doubtful; see the notes after them.", "structure": {"cell": {"a": 7.855, "b": 7.8, "c": 7.711, "alpha": 59.28, "beta": 90.57, "gamma": 61.73}, "sites": [["K", "1a", 0, 0, 0], ["K", "1a", 0.4589, 0.0542, 0.3723], ["Au", "1a", 0.2204, 0.6146, 0.826], ["Sb", "1a", 0.6868, 0.5873, 0.1514], ["Br", "1a", 0.0191, 0.1139, 0.3504], ["Br", "1a", 0.3747, 0.0748, 0.9233], ["Br", "1a", 0.4557, 0.4772, 0.3775], ["Br", "1a", 0.5627, 0.5101, 0.8276], ["Br", "1a", 0.88, 0.6185, 0.407], ["Br", "1a", 0.868, 0.7722, 0.8098]], "relaxed_in": "r²SCAN+rVV10", "before_relaxation": {"source": "a calculated one from the Alexandria database", "space_group": "P1", "cell": {"a": 7.965, "b": 8.06, "c": 8.273, "alpha": 62.74, "beta": 88.62, "gamma": 60.77}, "sites": [["K", "1a", 0, 0, 0], ["K", "1a", 0.4482, 0.049, 0.4459], ["Au", "1a", 0.2349, 0.6344, 0.7867], ["Sb", "1a", 0.6785, 0.6193, 0.0864], ["Br", "1a", 0.002, 0.176, 0.2897], ["Br", "1a", 0.3656, 0.0611, 0.8486], ["Br", "1a", 0.4406, 0.5281, 0.2945], ["Br", "1a", 0.5806, 0.513, 0.7876], ["Br", "1a", 0.8061, 0.7218, 0.3018], ["Br", "1a", 0.8837, 0.7948, 0.7771]]}}, "values": {"formation_energy_eV_per_atom": -1.053, "energy_above_hull_meV_per_atom": 66, "cohesive_energy_eV_per_atom": 2.79, "band_gap_eV": 2.65, "gap_is_direct": false, "least_direct_gap_eV": 2.84, "density_g_per_cm3": 4.31, "volume_Å3_per_atom": 33.74, "magnetic_order": "none", "formation_energy_with_spin_orbit_eV_per_atom": -1.04, "band_gap_with_spin_orbit_eV": 2.52, "least_direct_gap_with_spin_orbit_eV": 2.71, "dimensions_of_bonding": 3, "is_polar": true, "nearest_neighbours_Å": {"Au–Br": 2.41, "Sb–Br": 2.65, "K–Br": 3.25}, "neighbours": {"K1": "6 Br at 3.26 to 3.57 Å [1 more Br at 4.26 Å]", "K2": "6 Br at 3.25 to 3.53 Å", "Au": "4 Br (2 at 2.41, 1 at 3.25 and 1 at 3.42 Å, the nearest two 172° apart) [AuBr₄, with angles of 83 to 172°; 1 more Br at 4.00 Å]", "Sb": "6 Br at 2.65 to 3.10 Å [SbBr₆ octahedron, uneven bonds, angles 76 to 98°]", "Br1 and Br2": "1 Sb at 2.79 to 2.80 Å, 2 K at 3.25 to 3.43 Å and 1 Au at 3.25 to 3.42 Å", "Br3 and Br5": "1 Sb at 2.65 to 2.66 Å and 2 K at 3.31 to 3.57 Å", "Br4 and Br6": "1 Au at 2.41 Å, 1 Sb at 3.03 to 3.10 Å and 2 K at 3.28 to 3.53 Å"}, "shortest_distances_of_other_pairs_Å": {"K–Au": 3.62}, "lowest_mixture_of_other_formulas": [{"formula": "K3Sb2Br9", "space_group": "P2_1/c", "share_of_atoms": 0.7, "formation_energy_eV_per_atom": -1.264, "structure_is_by_analogy": true}, {"formula": "KAuBr3", "space_group": "P2_1/c", "share_of_atoms": 0.25, "formation_energy_eV_per_atom": -0.938, "structure_is_by_analogy": true}, {"formula": "Au", "share_of_atoms": 0.05}], "energy_above_that_mixture_meV_per_atom": 66}, "notes_on_the_results": {"notes": ["DFT reaches this structure both by itself and after a learned potential has taken the relaxation's first steps. No distortion of lower symmetry was looked for, except any that an order of spins or orbitals brings, so the crystal may be unstable against one.", "The crystal's relaxation moved far from the starting structure.", "Through its 4 Br, Au shares corners with 4 Sb. Through its 6 Br, Sb shares corners with 4 Au. That count leaves out K.", "Another structure of this formula, one from the Materials Project in space group Fm-3m, lies 58 meV per atom above the crystal.", "No moments survive from a start with parallel spins.", "The band gap is indirect, from a point near k = (−0.12, 0.29, 0.71) to the zone-boundary point k = (0, 0.5, 0.5). The least direct gap lies at the zone-boundary point k = (0, 0, 0.5). Here k is in the reciprocal axes of the conventional cell."], "on_the_method": {"known_error": "On compounds with a large volume per atom in our tests, it missed measured formation enthalpies by 0.06 eV per atom and volumes by 1.7% on average. Its competing phases and elements may have used any of our builds. Put on one zero, their energies agreed within 0.13 meV per atom in nine of ten, but about one magnetic run in fifty ended in another state."}}, "run_times": {"relaxation_and_ground_state": ["The learned potential PET-MAD, first guess at the structure, which DFT may not use (10 atoms): 13 s on 4 vCPUs (Intel Xeon).", "Our DFT code, r²SCAN+rVV10 single point, 2 runs (10 atoms, 3×3×3 k-mesh): 18 s and 24 s (spin-polarised) on 4 vCPUs (Intel Xeon).", "Our DFT code, r²SCAN+rVV10 single point, 2 runs (10 atoms): 6 s (5×5×5 k-mesh) and 11 s (3×3×3 k-mesh, spin-polarised) on 16 vCPUs.", "Our DFT code, r²SCAN+rVV10 relaxation, 3 runs (10 atoms, 3×3×3 k-mesh): from 11 s (13 steps) to 33 s (11 steps) on 16 vCPUs, summing to 57 s.", "Our DFT code, r²SCAN+rVV10 single point with band energies, 3 runs (10 atoms, 3×3×3 k-mesh): from 12 s (bands at 59 k-points) to 14 s (bands at 30 k-points) on 16 vCPUs (Intel Xeon), summing to 40 s.", "Our DFT code, r²SCAN+rVV10+SOC single point with band energies, 2 runs (10 atoms, 3×3×3 k-mesh): 23 s (bands at 12 k-points) and 32 s (with a search for the band edges over many further k-points) on 16 vCPUs (Intel Xeon).", "Together these used 49 vCPU-minutes."]}}